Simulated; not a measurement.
{"fragment": "H2", "formula": "H2", "covered_by": "CH3*, 14 in the cell, or 10.2 a nm²", "face": "γ-TiAl(110)", "about": "Part of a network of reactions for the thermal atomic layer deposition of TiAl on itself. The slab was cut from the crystal at rev-vdW-DF2's lattice (a = 2.808, c = 4.064 Å), and is 8.4 Å thick, with its lowest 57% of atoms held and Al outermost. Its indices are those of the usual four-atom cell, whose a is √2 times that one. In rev-vdW-DF2 it had the lowest surface energy, by only 1 to 3%, of 8 endings of 5 low-index faces that aren't polar, each in its smallest cell, at chemical potentials midway between those of the film's equilibria with its two neighbouring solids. In rev-vdW-DF2's tests of this slab with Cl, CO and an adatom, a finer k-mesh than the energies' moved an energy of adsorption by up to 0.02 eV (1.3%), a wider cell (where the site was the same) by 0.02 eV (1.4%), and more held layers by 0.09 eV (6.0%), where the percentages are of those energies' mean size. The film is taken to be this form of the crystal, though it may grow in another, or be amorphous. The clean slab has no moment in rev-vdW-DF2, but r²SCAN+rVV10 has a magnetic state that is 5 meV an atom lower, which isn't used.", "method": "Plane-wave PAW DFT in our DFT code. rev-vdW-DF2 made the structures and vibrations, from starts that learned potentials proposed, and r²SCAN+rVV10, optB88-vdW and RPBE are single points on those structures. optB88-vdW is close kin to rev-vdW-DF2, so their agreement shows little. RPBE has no dispersion, so it binds large fragments too weakly, to the slab and to each other. A star marks what is adsorbed. Energies are electronic, with no zero-point energy unless they say so. PET-MAD ran with D3 dispersion. The slab is Al48Ti36, with its lowest 48 atoms held, in a cell of 1.37 nm² by 27.5 Å, with a dipole correction. Its k-mesh is 2×2 shifted for structures and 3×3 for energies, which are extrapolated from a Gaussian smearing of 0.2 eV. Each energy had a search for lower electronic states. rev-vdW-DF2's also tested for a magnet, and the other methods have spin only where it found one. In a bond or a structure the slab's atoms are marked (s) and the layer's (l), and z is from the slab's highest atom under the layer alone. Atoms count as bonded within 1.22 times the sum of their covalent radii plus 0.1 Å, and hollows of different stacking aren't told apart. Wavenumbers are with the slab held still, so by the reduced mass the stretch of a bond to one of its atoms is too low, by up to about half where that atom is much the lighter. The layer is held still too, so the stretch of a heavy atom's bond to one of its light atoms can be several times too low. The layer's copies are spectators, and whatever the equation names is added to them. Every structure has that same count, which stay whole on the slab but are arranged anew, and its energy is taken against the layer alone, as its own search arranged it, which needn't be the lowest way. What is added can squeeze the spectators into the rest of a small cell, which can cost more than on a wide face at this coverage. Only a metal atom that is added, bare or in a complex, may bond to spectators, and not if one of its ligands is their like. Any other bond to one counts as another species, and so as another step. Whether such a layer would form, or last at a process's temperature, isn't tested here.", "the_layer_alone_in_rev-vdW-DF2": {"copies_by_their_bonds": {"C to 1 Al": 10, "C to 1 Al and 2 Ti; H to 1 Ti (×2)": 4}, "it_rebuilds_the_face": "It moves atoms of the slab by up to about 1.7 Å."}, "known_errors": ["Against 9 binding energies of H, O and small molecules on Ru, Rh and Ir, derived from measurements, the mean absolute error was 0.33 eV (29% of the mean size) in rev-vdW-DF2, 0.49 (43%) in r²SCAN+rVV10, 0.33 (29%) in optB88-vdW and 0.29 (25%) in RPBE. In rev-vdW-DF2, all of them were too strong. RPBE's error is mostly that of NH₃ and two alkanes, which it binds too weakly or not at all. In rev-vdW-DF2, 7 differences between them of over 0.2 eV (0.61 on average) were 25% off, and 100% had the right sign. So rev-vdW-DF2 missed our pass mark (0.2 eV and 25%, with differences under 50% off and 85% right in sign). Trends between faces are barely tested. No measured case had a halogen, a precursor or a large ligand, or was on Mo or a compound.", "That check is of clean faces. Among spectators only two values were checked, water's binding among O on Ru and CO's barrier to burning among O on Rh (with 0.44 of a layer, against the measured 0.5), and the mean absolute error was 0.18 eV (20% of the mean size) in rev-vdW-DF2, 0.33 (37%) in r²SCAN+rVV10, 0.18 (21%) in optB88-vdW and 0.27 (30%) in RPBE. These are too few for a pass.", "A lower arrangement may exist. A fragment that is no step's reactant has seldom had such a start.", "Of 161 random states and tops on covered faces, a search twice as long from another seed found one lower by over 0.1 eV for 29 (18%), by 1.12 eV at most, and only a higher one for 25. It found one for 1 of the 2 that had none.", "In 14 random cases with no spin in the narrower cells, VASP's r²SCAN+rVV10 gave the saddles' heights over their two ends within 0.008 eV of this program's on average (1.0% of their mean size), and 0.04 eV at worst."], "search": "The learned potential PET-MAD relaxed 112 starts, and then 64 changes to the lowest. The starts brought the free molecule down onto the layer or into a hole in it, or took its poses from the clean face, so a lower form may lie behind a barrier. Some were set aside, as one of the slab's atoms left its site (18 starts); two spectators came within bonding distance (2 starts); it broke up (1 start). Another learned potential relaxed the lowest again. DFT relaxed 4 of the proposed structures.", "reaction": "H2(g) → H2*", "its_energy_eV": {"covered": {"rev-vdW-DF2": -0.1, "r²SCAN+rVV10": -0.09, "optB88-vdW": -0.12, "RPBE": 0.02, "range": "0.14 eV, of values near zero (0.03 eV without RPBE)", "signs": "too near zero to tell"}, "clean": {"rev-vdW-DF2": -0.05, "r²SCAN+rVV10": -0.04, "optB88-vdW": -0.06, "RPBE": 0.0}}, "rise_from_the_clean_face_eV": {"rev-vdW-DF2": -0.05, "r²SCAN+rVV10": -0.05, "optB88-vdW": -0.07, "RPBE": 0.02, "range": "0.09 eV, of values near zero (0.02 eV without RPBE)", "signs": "too near zero to tell"}, "in_rev-vdW-DF2": {"bonded": "it lies clear of the slab", "bonded_on_the_clean_face": "no bond to the slab", "bonds_to_the_slab_Å": "none, and the nearest contact is 3.75 Å", "own_bonds_Å": {"H1–H2": 0.75}, "bader_charge_e": -0.01, "bader_charges_e": {"H1": -0.0, "H2": -0.0}, "work_function_eV": {"the_layer_alone": 4.52, "with_it": 4.5}, "wavenumbers_cm-1": "83 107 139 166 200 4253", "to_the_nearest_spectators_Å": ["H1–H(l) 2.66", "H2–H(l) 2.67", "H1–H(l) 2.81"], "structure_Å": "H1 0.00 0.00 2.61; H2 0.43 0.62 2.60; H(l) -0.29 -2.44 1.57; H(l) 0.66 3.07 1.57; H(l) 1.75 -1.09 0.70"}, "notes_on_the_results": {"doubts": ["H2*, with the layer, moves an atom of the slab by about 1.84 Å, so it doesn't simply lie on the face as that was cut."]}, "run_times": ["a search for a fragment's layers with the learned potential PET-MAD (172 atoms): 9,040 s on 16 vCPUs (AMD EPYC).", "anneals by molecular dynamics, and relaxations with a learned potential, and not DFT (140 atoms): 114 s on one shared H100.", "relaxations with a learned potential, and not DFT, 2 runs (140 to 142 atoms): 1 to 2 s each on one shared H100.", "rev-vdW-DF2 relaxation of a slab in our DFT code, 9 runs (140 to 142 atoms): 40 to 426 s each on 16 vCPUs (AMD EPYC, Intel Xeon).", "rev-vdW-DF2 single point on a slab in our DFT code, with a search for lower electronic states, 6 runs (140 to 142 atoms): 26 to 756 s each on 16 vCPUs (AMD EPYC, Intel Xeon).", "a search for a fragment's poses with the learned potential PET-MAD (86 atoms): 153 s on 16 vCPUs (Intel Xeon).", "a search for a fragment's poses among spectators with the learned potential PET-MAD (142 atoms): 1,244 s on 16 vCPUs (Intel Xeon).", "r²SCAN+rVV10 single point on a slab in our DFT code, with a search for lower electronic states, 3 runs (140 to 142 atoms): 170 to 535 s each on 16 vCPUs (AMD EPYC, Intel Xeon).", "optB88-vdW single point on a slab in our DFT code, with a search for lower electronic states, 3 runs (140 to 142 atoms): 53 to 65 s each on 16 vCPUs (AMD EPYC).", "RPBE single point on a slab in our DFT code, with a search for lower electronic states, 3 runs (140 to 142 atoms): 41 to 53 s each on 16 vCPUs (AMD EPYC).", "rev-vdW-DF2 force constants of an adsorbate by finite differences in our DFT code (142 atoms): 514 s on 16 vCPUs (Intel Xeon)."]}